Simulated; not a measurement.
{"formula": "Ta12NbO33", "space_group": "C2", "property": "surface energy and work function", "of": {"face": "(0 0 1)", "terminations": ["O, with Nb at 0.21 Å beneath it as cut", "O, with Ta at 0.53 Å beneath it as cut"]}, "method": {"name": "r²SCAN on a slab", "program": "dft", "known_error": "In our r²SCAN tests on four faces of Fe and Ni, work functions were 0.25 to 1.0 eV too low, and Fe's mean surface energy matched measurement; other magnets' are untested."}, "notes": ["The slab was started in the crystal's magnetic order, and no other was tried at the face.", "The surface stress is rough: in our test on one face of a metal, it went from 0.8 to 1.9 N/m with the mesh and the thickness.", "The cut isn't flat, but goes round some atoms.", "The cut breaks 11.7 Ta–O (2.01 to 2.29 Å) and 2.3 Nb–O (1.84 Å) bonds per nm², for the two new faces together.", "The slab's two sides differ, so its energy and stress are their means, and any pair of numbers is in the order of the terminations.", "The slab is bare and stoichiometric. A learned potential (PET-OMat) chose its cut and starting positions, from which r²SCAN relaxed it, with its middle held. A reconstruction may have been missed, and no other thickness was tried.", "The values leave out spin–orbit coupling.", "The remaining notes are on the crystal's structure and ground state.", "Without a U, r²SCAN can turn an insulating oxide or halide with moments into a metal.", "r²SCAN can give a metal moments that are too large, or that the real one lacks, and can choose the wrong order."], "caution": "Some of these results are doubtful; see the notes after them.", "values": {"mean_surface_energy_J_per_m2": 1.23, "work_function_eV": [5.32, 6.31], "mean_tensile_surface_stress_averaged_over_directions_N_per_m": 3.6, "outer_atoms_move_out_from_slab_middle_A": [{"O": 0.34}, {"O": -0.01}]}, "structure": {"cell": {"a": 22.361, "b": 3.836, "c": 17.788, "beta": 123.51}, "sites": [["Ta", "4c", 0.0377, 0.0048, 0.2887], ["Ta", "4c", 0.0846, 1, 0.6229], ["Ta", "4c", 0.1287, 0.5086, 0.2269], ["Ta", "4c", 0.1302, 0.9904, 0.9553], ["Ta", "4c", 0.2046, 1.0023, 0.5312], ["Ta", "4c", 0.2489, 0.4944, 0.134], ["Nb", "2a", 0, 0.2505, 0], ["O", "2b", 0, -0.0005, 0.5], ["O", "4c", 0.0235, 1.0029, 0.6729], ["O", "4c", 0.036, 0.5078, 0.1038], ["O", "4c", 0.0478, -0.001, 0.8423], ["O", "4c", 0.0516, 0.5043, 0.2727], ["O", "4c", 0.075, 0.9915, 0.0142], ["O", "4c", 0.083, 0.5001, 0.621], ["O", "4c", 0.108, 0.0061, 0.234], ["O", "4c", 0.1235, 0.0033, 0.4061], ["O", "4c", 0.1485, 1.0012, 0.5772], ["O", "4c", 0.151, 0.4931, 0.9913], ["O", "4c", 0.1723, 0.9967, 0.7493], ["O", "4c", 0.1821, 0.4998, 0.1771], ["O", "4c", 0.1957, 0.9954, 0.9185], ["O", "4c", 0.2061, 0.5041, 0.3491], ["O", "4c", 0.2221, 0.5027, 0.5198], ["O", "4c", 0.2254, 0.9948, 0.1025]], "relaxed_in": "r²SCAN", "starting_structure": "a guess, made by putting other elements into another crystal's structure, and relaxing or resizing it with learned potentials", "slab": {"atoms": 46, "thickness_A": 14.8, "surface_cell": {"a": 3.84, "b": 11.34, "gamma": 99.7}}}, "ground_state": {"method": "r²SCAN", "program": "dft", "energy_above_hull_meV_per_atom": 25, "magnetic_order": "ferromagnetic", "kind_of_order_is_decided_in_this_method": false}, "notes_on_the_results": {"notes": ["Relaxing forms new Nb–O bonds of 2.02 Å in place of severed ones.", "It moves O atoms by up to 1.8 Å, so the values are of a face that has rearranged, and may no longer end as it was cut.", "The remaining notes are on the crystal's structure and ground state.", "The magnetic order is undecided, since the lowest states are too close to rank with confidence.", "The ground state's Fermi level lies about 0.4 eV below a gap of about 2.8 eV, with 1 hole between them for every 46 atoms. A functional without exact exchange, or a high symmetry, can spread out a carrier that the real crystal traps."]}, "run_times": {"this_property": ["The learned potential PET-OMat, first guess at the structure, which DFT may not use (46 atoms): 20 s on 4 vCPUs (AMD EPYC).", "The learned potential PET-OMat, screening and relaxations of candidate slabs, 4 runs: from 6.2 min (at most 96 atoms, 1 face) to 10 min (at most 175 atoms, 7 faces) on 16 vCPUs (AMD EPYC), summing to 30 min.", "r²SCAN relaxation in a fixed cell, 2 runs (138 atoms, 12 k-points, spin-polarised, cell with vacuum): 17 min (13 steps) and 17 min (12 steps) on 32 vCPUs (AMD EPYC).", "r²SCAN relaxation in a fixed cell, 2 runs (46 atoms, spin-polarised, cell with vacuum): 7.6 min (40 k-points, 9 steps) and 7.7 min (30 k-points, 11 steps) on 16 vCPUs (AMD EPYC).", "r²SCAN single point, 7 runs (spin-polarised): from 7.4 min (46 atoms, 75 k-points, cell with vacuum) to 23 min (138 atoms, 20 k-points, cell with vacuum) on 16 vCPUs (AMD EPYC), summing to 85 min.", "r²SCAN single point with band energies (46 atoms, 60 k-points, bands at 26 k-points, spin-polarised, cell with vacuum): 10 min on 16 vCPUs (AMD EPYC).", "Together these used 56 vCPU-hours.", "These runs were for 4 cuts of its faces together."]}}